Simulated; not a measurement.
{"material": "amorphous Zr₇₃Hf₂₇ oxynitride with 49% N", "nominal_atomic_percent": {"Hf": 10.36, "N": 30.2, "O": 31.43, "Zr": 28.01}, "how_its_cells_were_made": "The learned potential PET-MAD-S 1.6 cooled 6 melts of about 100 atoms (starting temperature 4300 to 4500 K) at 94 to 300 K/ps, with its pressure corrected to DFT's, to 45% of their starting temperature, and then to 300 K in a few ps. VASP, in r²SCAN+rVV10 without spin, then relaxed each glass's atoms and volume at 0 K. Springs kept the hot anions from pairing. So fast a quench leaves more disorder than a real glass has, and the composition may really crystallise or unmix.", "cell": "Number 5 of 6. One cell's values scatter about the glass's.", "atoms_in_the_cell": {"Hf": 10, "N": 30, "O": 31, "Zr": 28}, "structure": {"method": "A learned potential's quench, last relaxed in r²SCAN+rVV10 by our DFT code.", "cubic_cell_side_angstrom": 10.798, "positions_angstrom": {"Hf": [[4.94, 6.24, 2.97], [3.82, 1.25, 4.31], [10.11, 2.73, 3.8], [9.2, 9.95, 2.9], [9.11, 5.61, 10.55], [7.08, 1.96, 3.89], [10.64, 8.53, 0.4], [3.43, 4.38, 6.43], [9.45, 5.27, 6.01], [2.33, 0.8, 1.52]], "N": [[10.59, 6.96, 9.78], [0.1, 8.64, 2.55], [6.74, 3.38, 2.28], [0.04, 6.49, 7.04], [5.05, 0.88, 8.58], [10.47, 4.27, 9.64], [5.04, 3.52, 7.56], [9.4, 4.2, 1.64], [9.21, 6.43, 4.22], [2.74, 6.31, 6.8], [1.36, 5.03, 1.72], [7.36, 8.88, 2.99], [8.82, 1.3, 2.78], [3.91, 1.17, 0.26], [1.87, 9.43, 0.58], [7.83, 4.29, 7.34], [2.97, 10.44, 3.22], [5.53, 0.9, 3.11], [2.08, 9.14, 8.54], [4.15, 5.24, 4.72], [8.29, 3.79, 4.59], [2.52, 2.81, 5.27], [2.38, 1.06, 7.94], [4.31, 8.01, 3.72], [3.28, 2.34, 2.63], [6.51, 6.18, 4.44], [7.43, 6.69, 9.69], [4.86, 3.98, 10.38], [10.16, 9.66, 9.54], [4.74, 8.9, 8.96]], "O": [[5.64, 2.77, 5.15], [0.33, 4.51, 4.26], [9.42, 1.79, 10.36], [10.42, 1.15, 7.92], [5.38, 9.13, 1.09], [9.06, 9.55, 4.87], [0.8, 2.32, 2.49], [9.19, 6.94, 1.33], [7.81, 3.9, 10.05], [8.86, 9.6, 0.9], [8.23, 9.53, 7.74], [1.54, 7.18, 4.13], [4.69, 0.42, 5.97], [2.25, 3.51, 10.45], [6.89, 1.05, 0.19], [6.11, 8.52, 6.16], [10.48, 3.73, 6.98], [6.56, 6.32, 1.7], [8.35, 7.06, 6.79], [7.57, 0.91, 5.6], [5.66, 6.22, 7.41], [2.16, 3.72, 7.93], [3.42, 7.11, 1.29], [10.54, 1.43, 5.28], [7.07, 9.34, 9.94], [2.64, 6.28, 9.58], [1.02, 1.28, 0.07], [4.08, 4.59, 2.14], [7.87, 1.35, 8.13], [10.78, 9.28, 6.75], [3.19, 8.88, 6.01]], "Zr": [[8.49, 0.01, 9.67], [1.05, 0.01, 9.23], [1.03, 5.49, 8.52], [6.41, 4.57, 5.8], [9.81, 8.05, 8.07], [7.74, 7.86, 4.93], [9.27, 0.08, 6.42], [3.08, 5.2, 0.46], [3.68, 10.19, 7.55], [5.35, 10.67, 10.32], [0.01, 6.38, 2.96], [6.07, 1.63, 7.0], [6.59, 8.07, 8.21], [4.94, 2.71, 1.44], [4.45, 7.24, 5.77], [3.72, 2.55, 9.15], [0.46, 3.3, 0.57], [9.15, 3.04, 8.49], [2.35, 8.58, 2.62], [1.46, 7.79, 6.11], [8.15, 2.51, 1.02], [7.28, 8.1, 0.87], [1.16, 2.22, 6.76], [7.91, 5.14, 2.93], [6.27, 4.82, 9.0], [3.08, 8.22, 10.02], [5.41, 9.64, 3.02], [2.36, 3.99, 3.42]]}}, "density": {"method": "The volume that VASP's r²SCAN+rVV10 gave after the learned potential's quench.", "known_error": "It was 4% from the measured density (root mean square) in 45 oxide glasses and dense films.", "g_per_cm3": 6.93}, "thermal_conductivity": {"method": "Calculated by the harmonic theory of Allen and Feldman, in r²SCAN+rVV10 without spin, by our plane-wave PAW DFT code. That relaxed the cell's atoms again at its volume, to 0.003 eV/Å, and found its force constants by perturbation theory, at 500 eV and Γ. They were interpolated to 4×4×4 wavevectors, with the long-ranged forces of the Born charges. A mode's diffusivity sums its couplings to the others by the heat flux, and we gave that sum's delta function a Gaussian's standard deviation of 1.2 meV, which is four spacings of the lower half of the modes. The modes have Bose–Einstein statistics, and the structure is frozen at every temperature. Anharmonicity, the long free paths of sound waves, any electrons' heat and a film's interfaces are left out.", "known_error": "It usually reads low, and it failed its check on films. For about 55 bulk oxide glasses at room temperature, it gave a median 0.8 of the measured value, and 0.65 to 1.1 for eight in ten. About a quarter of those were measured as diffusivities, which we multiplied by our own heat capacities. For 19 oxide and nitride films the median was 0.8 too, but that range was 0.5 to 1.6, and it predicted the changes between one laboratory's films no better than assuming none. In–Zn and In–Ga–Zn oxides read 0.45 to 0.75, and no oxide of Hf or Zr could be checked. Other temperatures are nearly unchecked, and the cold values can be much lower still, as Si₃N₄'s was at 100 K.", "cautions": ["Some of these results are doubtful; see the notes after them."], "at_300_k_w_per_m_k": 0.955, "along_x_y_and_z_at_300_k_w_per_m_k": [0.994, 0.925, 0.944], "by_temperature_w_per_m_k": {"100 K": 0.454, "150 K": 0.645, "200 K": 0.785, "250 K": 0.885, "300 K": 0.955, "400 K": 1.04, "500 K": 1.09, "600 K": 1.12}, "notes_on_the_results": {"cautions": ["In this cell, the Bragg reflections are near or over our limit for a glass, so there may be some crystalline order."]}}, "dielectric_response": {"method": "Perturbation theory in r²SCAN+rVV10 by our DFT code, on a shifted 2×2×2 mesh, with the ions' part from the harmonic modes at Γ. One soft mode can dominate that part in a cell.", "known_error": "These weren't themselves checked against measurements. In 356 oxide cells both constants were a median 2% above those of a method in VASP, whose static constant erred by about 25% against measured oxides. That one was 1.6 to 1.8 times too high for five of nine films with much La or Zr, and only 0.4 to 0.6 of the four highest measured constants, those of Nb₂O₅, SrTa₂O₆, LaLuO₃ and a bismuth borate.", "electronic_dielectric_constant": 6.56, "static_dielectric_constant": 34.5, "mean_born_charges_e": {"Hf": 4.81, "N": -3.46, "O": -2.84, "Zr": 5.13}}, "notes_on_the_results": {"remarks": ["3 of the 6 melts showed Bragg peaks at first, and ended amorphous only when cooled again, faster."]}, "run_times": ["r²SCAN+rVV10 relaxation, perturbation theory with a field and Allen–Feldman sums in our DFT code (99 atoms): 612 s on 16 vCPUs (AMD EPYC)."]}